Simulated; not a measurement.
{"formula": "SmOF", "space_group": "R-3m", "property": "point defect", "of": {"defect": "F vacancy"}, "method": {"name": "HSE06 supercell at one k-point, with the atoms held where r²SCAN left them after a search in PBEsol, and corrected for its size", "program": "VASP 6.6.1, with our DFT code for the band gap and the permittivities, and pydefect 0.10.1 for the correction", "known_error": "Seven anion vacancies' levels were 0.5 eV from measured ones on average."}, "notes": ["Charges from +1 to −3 were calculated, in a supercell of 66 atoms whose images lie 10.3 Å apart. There, at one mean-value k-point, away from Γ, VASP relaxed ten defect structures with PBEsol, and then, with r²SCAN, the best at each charge that the defect held. A relaxation stops, often at its first step in the second functional, once it is predicted to gain under 4 meV more in the first or 8 meV in the second, and that gain is counted. One that runs out of steps may have up to 50 meV left. The size correction (after Kumagai and Oba) uses a static permittivity of 11.7 to 12.7 by axis.", "The remaining notes are on the crystal's structure and ground state.", "Sm is calculated as trivalent, with its 4f electrons held in the core, so their moment and levels are left out. Its PAW file is pslibrary's, regenerated with an added f projector that was set by agreement with VASP.", "Sm's empty 4f level may really lie below the conduction band, and narrow the gap.", "The gap in r²SCAN is usually too narrow, unless a real 4f level lies inside it."], "caution": "Some of these results are doubtful; see the notes after them.", "values": {"host_band_gap_eV": 6.24, "stable_charges": [1, 0, -1], "further_charges_may_be_stable": true, "transition_levels": [{"charges": "+1/0", "above_valence_band_eV": 4.87, "below_conduction_band_eV": 1.37}, {"charges": "0/-1", "above_valence_band_eV": 5.49, "below_conduction_band_eV": 0.75}]}, "structure": {"cell": {"a": 3.898, "c": 19.401}, "sites": [["Sm", "6c", 0, 0, 0.2419], ["O", "6c", 0, 0, 0.1215], ["F", "6c", 0, 0, 0.3697]], "relaxed_in": "r²SCAN", "starting_structure": "a calculated one from the Materials Project"}, "ground_state": {"method": "r²SCAN", "program": "our DFT code", "energy_above_hull_meV_per_atom": 0, "magnetic_order_without_4f_moments": "none"}, "notes_on_the_results": {"notes": ["VASP then ran HSE06 on five of the defect's structures and on the perfect cell, with the atoms held. Those are the states that were stable in r²SCAN or might become so, and the hybrid hasn't tested any other charge. The valence-band top is the perfect cell's highest level, moved by r²SCAN's step from its k-point to the true top, and the gap of 6.2 eV is HSE06's by our DFT code. The 4f electrons of Sm are held in the core, so any band edge, level or trapping that they would bring is left out.", "The study in r²SCAN has these doubts. A charge more negative than −1 would be unusual for this defect, and isn't counted. With the Fermi level at the conduction-band bottom, O on F's site and a distant vacancy of O together cost 0.8 eV less, so there this vacancy may turn into such a pair. Whether a charge more negative than −1 is stable isn't known, since that turns on an energy that this method can't give. The hybrid ran only on its structures, so a level beside a charge of −2 isn't settled here either.", "As the Fermi level rises through the gap, the defect's charge seems to go from +1 to 0, then −1, then −2, then −3. (+1/0) lies 4.87 eV above the valence-band top and 1.37 eV below the conduction-band bottom. (0/−1) lies 5.49 eV above the valence-band top and 0.75 eV below the conduction-band bottom. (−1/−2) isn't settled, and came out 5.92 eV above the valence-band top and 0.32 eV below the conduction-band bottom. (−2/−3) isn't settled, and came out 6.10 eV above the valence-band top and 0.13 eV below the conduction-band bottom.", "Counting from the valence-band top, the study from r²SCAN's energies, in the same gap, has (+1/0) at 4.71 eV; (0/−1) at 5.45 eV; (−1/−2) at 5.89 eV; (−2/−3) at 6.09 eV. Not all of that study's levels are settled.", "At a charge of +1, its 4 nearest Sm (at first 2.49 Å away) move about 0.1 Å outwards, its 3 nearest F (at first 2.66 Å away) move about 0.25 Å inwards, and its 3 nearest O (at first 2.79 Å away) move about 0.1 Å inwards. At a charge of 0, with one unpaired electron and 70% of the atoms' spin on four Sm, its 4 nearest Sm (at first 2.49 Å away) move by under 0.05 Å on average, its 3 nearest F (at first 2.66 Å away) move about 0.05 Å inwards, and its 3 nearest O (at first 2.79 Å away) move by under 0.05 Å on average. At a charge of −1, its 4 nearest Sm (at first 2.49 Å away) move about 0.1 Å inwards, its 3 nearest F (at first 2.66 Å away) move about 0.05 Å outwards, and its 3 nearest O (at first 2.79 Å away) move about 0.05 Å outwards. At a charge of −2, with one unpaired electron and 69% of the atoms' spin on six Sm, its 4 nearest Sm (at first 2.49 Å away) move about 0.15 Å inwards, its 3 nearest F (at first 2.66 Å away) move about 0.05 Å outwards, and its 3 nearest O (at first 2.79 Å away) move about 0.1 Å outwards. At a charge of −3, its 4 nearest Sm (at first 2.49 Å away) move about 0.15 Å inwards, its 3 nearest F (at first 2.66 Å away) move about 0.05 Å outwards, and its 3 nearest O (at first 2.79 Å away) move about 0.1 Å outwards.", "That near the conduction-band bottom, and at so high a charge, (−2/−3) may not lie in the gap at all, given the error of the correction for the cell's size. At a charge of −2 or −3 the defect has more electrons than its kind usually holds. The extra electrons may be trapped on the host's atoms beside it, and no run shows whether they would be lower if trapped far away.", "HSE06 often makes so wide a gap too narrow, by a few tenths of an eV or, in the widest, by over 2 eV, so levels may lie further from one edge or both than is given, and one just inside the true gap may be missed."]}, "run_times": {"this_property": ["Our DFT code, r²SCAN single point (6 atoms, 108 k-points): 3 s on 4 vCPUs (Intel Xeon 6975P-C).", "Our DFT code, HSE06 single point with band energies (6 atoms, 64 k-points, bands at 2 k-points): 18 s on 16 vCPUs (Intel Xeon).", "Our DFT code, r²SCAN single point with band energies (6 atoms, 256 k-points, bands at 4 k-points): 9 s on 4 vCPUs (Intel Xeon Platinum 8259CL).", "Our DFT code, r²SCAN DFPT Γ-point phonons, permittivity and Born charges with their ground state (6 atoms, 108 k-points): 70 s on 4 vCPUs (AMD EPYC).", "pydefect, finite-size charge corrections, 15 runs: 2 to 3 s each on 4 vCPUs, summing to 34 s.", "Its runs, timed or not, include those on the perfect crystal, and the semilocal search for the defect's structures."]}}